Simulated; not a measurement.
{"formula": "ScGa4", "space_group": "Imma", "property": "electric field gradients and quadrupole couplings", "method": {"name": "r²SCAN", "program": "dft", "known_error": "In our tests on 74 crystals, 83 quadrupole couplings of various elements lay typically 10% from the measured ones, and within 25% four times in five, though small ones can be far off."}, "notes": ["The gradients are for atoms at rest. Vzz is the tensor's principal value of largest size. A coupling is the size of eQVzz/h, for the isotope's tabulated quadrupole moment Q (Stone, IAEA, INDC(NDS)-0833, 2021). A site's number counts its element's sites in the structure's order."], "caution": "Some of these results are doubtful; see the notes after them.", "structure": {"cell": {"a": 4.29, "b": 5.952, "c": 13.428}, "sites": [["Sc", "4e", 0, 0.25, 0.3932], ["Ga", "4a", 0, 0, 0], ["Ga", "4e", 0, 0.25, 0.6059], ["Ga", "8h", 0, 0.0224, 0.8019]], "relaxed_in": "r²SCAN", "starting_structure": "a calculated one from the Alexandria database"}, "values": {"sites": {"Sc": {"Vzz_1e21_V_per_m2": -0.39, "asymmetry": 0.31, "isotope": "45Sc", "quadrupole_coupling_size_MHz": 2.07, "highest_NQR_line_MHz": 0.439}, "Ga1": {"Vzz_1e21_V_per_m2": 5.47, "asymmetry": 0.46, "Vzz_axis": "at 50° to its shortest bond (to Ga)", "isotope": "69Ga", "quadrupole_coupling_size_MHz": 22.6, "highest_NQR_line_MHz": 11.7}, "Ga2": {"Vzz_1e21_V_per_m2": 3.14, "asymmetry": 0.76, "Vzz_axis": "along a", "isotope": "69Ga", "quadrupole_coupling_size_MHz": 13.0, "highest_NQR_line_MHz": 7.09}, "Ga3": {"Vzz_1e21_V_per_m2": 1.46, "asymmetry": 0.94, "Vzz_axis": "at 64° to its shortest bond (to Ga)", "isotope": "69Ga", "quadrupole_coupling_size_MHz": 6.03, "highest_NQR_line_MHz": 3.44}}}, "ground_state": {"method": "r²SCAN", "program": "dft", "energy_above_hull_meV_per_atom": 69, "magnetic_order": "none"}, "notes_on_the_results": {"notes": ["By Löwdin's projections, Ga1's p orbital along the axis of Vzz holds 0.59 electrons, and the two across it 0.75 each on average; Ga2's p orbital along the axis of Vzz holds 0.59 electrons, and the two across it 0.69 each on average; Ga3's p orbital along the axis of Vzz holds 0.70 electrons, and the two across it 0.73 each on average. These counts move charge from anions to cations, so they compare only between sites with like neighbours, and to about 0.03 electron. In our tests an imbalance of under 0.2 electron followed the gradient poorly.", "At Sc, a coarser mesh of k-points may change the gradient by up to a quarter, or by 0.04 × 10²¹ V/m² where it is small.", "Where the asymmetry is near 1, Vzz's sign and axis say little."]}, "run_times": {"this_property": ["r²SCAN single point with electric field gradients, 2 runs (10 atoms): 12 s (1,125 k-points) and 31 s (2,560 k-points) on 16 vCPUs (AMD EPYC).", "r²SCAN single point (10 atoms, 540 k-points): 36 s on 4 vCPUs (AMD EPYC).", "Together these used 14 vCPU-minutes."]}}